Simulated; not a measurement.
{"formula": "SrGa4O7", "space_group": "C2/c", "property": "orbital make-up of the electronic states", "method": {"name": "r²SCAN, with Löwdin's projections of the states", "program": "our DFT code", "known_error": "In our tests on 61 crystals, our DFT code and VASP agreed within 0.05 eV on a centre and 1 point on a share nine times in ten, but another choice of orbitals often changes a share by 10 to 60% of itself, and typically moves a centre by 0.1 eV, or by 0.3 for an early metal's d and 0.7 for a metal's p."}, "notes": ["Our DFT code projects the states on free atoms' orbitals, made orthogonal by Löwdin's method, and our own script averages over energy, so counts and shares are approximate.", "A shell's centre is the mean energy of the middle 80% of its filled states, over all its element's atoms, and its marks are the means around their 10% and 90% points. Its count includes its share of the bonds, so a formally empty shell has one too.", "What a shell has below the lowest energy that is counted, as in the 2s bands of N, O and F, is left out, so its count can be short.", "Energies are from the valence-band top, and states are counted down to −12 eV, or −17 for Ga 4s. A shell may have gaps between its marks, so its centre is a mean and needn't be a level. Weight in a distant band can pull a mark far out, and the centre too.", "The shares of the highest filled and the lowest empty state are means over any states that are degenerate with them. Those within 0.3 eV can differ, since a flatter band nearby can outweigh that state.", "The empty d shell of Sr is projected on for the shares, and not for the counts.", "The d shell of Sr is wide enough to take in part of the neighbours' states, so its weight in the filled states can be too high.", "The remaining notes are on the crystal's structure and ground state.", "The gap in r²SCAN is typically 20 to 30% too narrow, by our tests."], "caution": "Some of these results are doubtful; see the notes after them.", "structure": {"cell": {"a": 13.488, "b": 9.214, "c": 5.712, "beta": 105.81}, "sites": [["Sr", "4e", 0, 0.1869, 0.25], ["Ga", "8f", 0.1195, 0.4396, 0.7595], ["Ga", "8f", 0.1684, 0.0881, 0.7971], ["O", "4e", 0, 0.4651, 0.25], ["O", "8f", 0.1163, 0.0456, 0.053], ["O", "8f", 0.1205, 0.2576, 0.6466], ["O", "8f", 0.1887, 0.4375, 0.0946]], "relaxed_in": "r²SCAN", "starting_structure": "a measured one from the Crystallography Open Database"}, "values": {"filled_shells": {"Ga 4s": {"electrons_per_atom": 0.5, "centre_eV": -5.56, "lower_mark_eV": -7.4, "upper_mark_eV": -3.5}, "Ga 4p": {"electrons_per_atom": 0.8, "centre_eV": -3.17, "lower_mark_eV": -4.8, "upper_mark_eV": -1.6}, "O 2p": {"electrons_per_atom": 5.0, "centre_eV": -2.11, "lower_mark_eV": -5.0, "upper_mark_eV": -0.7}}, "shares_within_0.3_eV_of_the_valence_band_top_percent": {"O 2p": 97, "Ga 4p": 1, "Sr 4d": 1, "the rest": 2}, "shares_within_0.3_eV_of_the_conduction_band_bottom_percent": {"Ga 4s": 33, "O 2p": 9, "Ga 4p": 3, "the rest": 54}, "shares_of_the_highest_filled_state_percent": {"O 2p": 98, "the rest": 1}, "shares_of_the_lowest_empty_state_percent": {"Ga 4s": 34, "O 2p": 6, "Ga 4p": 1, "the rest": 59}}, "ground_state": {"method": "r²SCAN", "program": "our DFT code", "energy_above_hull_meV_per_atom": 4, "magnetic_order": "none"}, "notes_on_the_results": {"notes": ["The rest of the states lies in shells that aren't named, such as most elements' outer s, or in no orbital, as between the atoms. At the conduction-band bottom it is so large that the named shells are a poor description. Most metals' empty p shells aren't projected on, so their neighbours' counts and shares take in part of that weight."]}, "run_times": {"this_property": ["Our DFT code, r²SCAN single point with density of states, 2 runs (24 atoms, 80 k-points, 640-point k-mesh for the density of states): 58 to 75 s each on 16 vCPUs (AMD EPYC).", "Of these, the runs added for the analysis of the shells used 20 vCPU-minutes.", "Of these, the runs added for the analysis of the band edges used 15 vCPU-minutes."]}}